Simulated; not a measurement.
{"material": "amorphous SiO₂/largely crystalline HfO₂ with an oxide layer of 75% Mg and 25% W", "family": "dipole layers between amorphous silica and largely crystalline hafnia", "design": {"dopant": "Mg", "codopant": "W", "share": 25}, "added_cations_1e14_per_cm2": {"Mg": 5.44, "W": 1.81}, "method": "Learned potentials made this structure. NEP89 quenched the two films, and PET-MAD relaxed them, and then, with every mass set to 25 u, melted the middle of the stack at 5000 K, held it at 3200 K for 4.5 ps, cooled it to 1400 K in 9 ps and then to 100 K, and relaxed it. r²SCAN at 500 eV (PAW, Γ point, dipole correction) then relaxed it for up to 12 steps, towards 0.12 eV/Å. Atoms tagged 0 stayed where the potentials put them, and those tagged 2 moved as one body. The undoped stacks' and crystalline oxides' values were calculated beforehand in the DFT code, with the same PAW files. A threshold shift is the vacuum step of a blank, which is the same stack with a layer of HfO₂, less this stack's.", "check_against_measurements": "This method missed its check: for six elements, differences between mean shifts were 0.32 V off, where 0.25 was allowed and predicting no change gives 0.44. That supports a large change's direction, and not its size. The other quantities are unchecked. No measured shift was compared for W.", "limits": "There is no silicon channel, gate metal or fixed charge, and the layer was put at the interface by hand. The potentials have no explicit long-range electrostatics. PET-MAD's energies favour large dipoles more than r²SCAN's do, so it probably exaggerates differences between layers. The slab's free faces can set its gap. The melt's height is fixed by an assumed volume for each oxide, which the added thickness mostly repeats.", "note": "This is one small glass. Its step scatters from glass to glass by 0.6 to 1.2 V, depending on the layer, so only the mean of many is a prediction. A state's shares are as the DFT code divides it among the atoms, and another division would give other shares.", "zero_of_the_shifts": "The blank only adds HfO₂ to HfO₂, which should shift nothing, yet its vacuum step lies 0.26 ± 0.05 V from that of the stack with no layer, for an unknown cause. So the zero of these shifts is unsure by about that much, and those from the blank were mostly more negative than the measured ones. This layer's mean shift is negative from the blank and positive from the stack with no layer, so the calculation doesn't show which way it moves a threshold.", "threshold_shift_of_all_cells_V": {"mean": -0.252, "standard_error": 0.067, "cells": 127, "mean_from_the_stack_with_no_layer": 0.016}, "r2SCAN": {"vacuum_step_hafnia_less_silica_eV": -0.646, "slab_gap_eV": 2.79, "highest_filled_state_shares": {"O": 0.93, "Si": 0.0, "Hf": 0.05, "Mg": 0.01, "W": 0.0}, "lowest_empty_state_shares": {"O": 0.38, "Si": 0.0, "Hf": 0.06, "Mg": 0.01, "W": 0.55}, "threshold_shift_V": -0.947, "largest_force_left_eV_per_angstrom": 0.101, "dopants": {"Mg": {"effective_coordination_number": 4.24, "oxygen_bond_angstrom": 1.991, "share_of_its_oxygens_on_Si": 0.35, "share_of_its_oxygens_on_Hf": 0.53}, "W": {"effective_coordination_number": 4.51, "oxygen_bond_angstrom": 1.841, "share_of_its_oxygens_on_Si": 0.0, "share_of_its_oxygens_on_Hf": 0.8}}, "Si_O_Si_bridges": 46, "oxygens_on_one_Si": 4, "O_O_bonds": 0}, "structure_from_the_learned_potentials": {"cell_angstrom": [10.5, 10.5, 29.0], "elements": "O O O Si O O Si O O Si Si Si O O Si Si O Si O Si O Si Si Si O O Si O Si O O O Si Si O O Si O O Si O O Si O O O O O O O O O O Si O Si Si O O Si O O O O O O O O Si O O O O O O O Hf Hf Hf Hf Hf Hf O Hf O Hf O O O O Hf O Hf O O O Hf O O Hf O O O O O O Hf Hf O O O O Hf Hf O O O O O O O O O O Hf O O O O O Hf Hf Hf Hf O Hf O Hf O O O O O Hf Mg Mg O O O O O O Mg O O Mg O O O Mg W Mg O W", "tags": "10010000100000111011110111110010001010000100001011110011000110000111010121122221211111121222112222112211111121212121211121222121221122221212122111111111111111111111", "positions_angstrom": [[1.324, 10.4, 12.88], [1.394, 6.51, 7.578], [8.62, 4.161, 5.321], [0.5, 6.392, 11.209], [8.257, 10.079, 8.861], [5.277, 7.773, 5.793], [3.845, 8.242, 6.361], [9.301, 0.424, 6.759], [5.023, 8.344, 10.32], [4.896, 7.31, 9.071], [1.675, 0.043, 8.946], [8.517, 4.153, 8.449], [9.757, 8.275, 7.492], [2.667, 0.768, 7.909], [8.438, 10.095, 10.497], [6.994, 2.33, 11.199], [5.686, 2.323, 12.141], [6.628, 7.547, 6.647], [4.331, 5.926, 9.742], [2.681, 0.133, 11.985], [4.059, 2.174, 10.066], [7.51, 7.821, 12.488], [4.367, 3.67, 6.364], [4.642, 8.224, 11.909], [9.957, 10.286, 11.075], [9.938, 5.131, 11.64], [8.335, 5.043, 11.295], [10.153, 0.548, 16.383], [2.022, 5.938, 6.196], [6.277, 7.185, 8.214], [7.958, 8.705, 11.181], [3.202, 4.806, 6.229], [3.911, 0.792, 6.899], [8.727, 9.536, 7.41], [6.527, 2.67, 9.674], [3.847, 7.892, 7.965], [10.403, 0.728, 12.365], [3.892, 2.138, 5.941], [4.679, 3.568, 7.953], [0.535, 7.675, 8.299], [0.061, 2.708, 6.49], [3.469, 4.062, 15.636], [7.195, 4.681, 5.991], [7.486, 8.92, 6.579], [1.434, 8.998, 8.543], [0.747, 5.16, 5.479], [8.41, 8.074, 13.795], [3.81, 9.864, 6.118], [0.07, 7.12, 9.8], [7.651, 0.866, 11.152], [5.975, 8.218, 12.804], [3.204, 1.605, 12.419], [7.202, 4.192, 7.529], [10.064, 4.243, 6.14], [7.541, 6.246, 11.989], [3.494, 5.625, 11.124], [5.148, 2.332, 8.882], [7.341, 6.294, 5.93], [0.371, 0.977, 8.745], [4.175, 2.613, 11.626], [2.261, 0.058, 10.441], [2.702, 7.331, 5.606], [9.688, 4.899, 7.592], [8.979, 2.593, 8.566], [5.714, 4.137, 5.513], [1.902, 5.653, 10.886], [3.85, 4.186, 11.767], [8.194, 5.067, 9.714], [9.943, 1.676, 7.614], [0.775, 8.467, 15.048], [5.21, 1.019, 7.895], [3.742, 9.486, 12.35], [10.009, 0.88, 23.679], [0.454, 7.245, 12.556], [8.187, 9.661, 17.968], [1.26, 3.273, 21.663], [3.012, 4.69, 22.144], [1.26, 2.028, 23.251], [8.266, 7.272, 23.254], [8.127, 3.381, 19.53], [6.512, 4.692, 22.144], [7.955, 4.073, 15.758], [3.262, 6.833, 15.65], [8.082, 8.295, 19.483], [0.772, 8.958, 18.018], [2.954, 0.412, 18.322], [1.138, 3.761, 17.384], [8.271, 8.522, 21.672], [7.297, 1.657, 16.46], [1.262, 5.801, 21.864], [10.013, 9.937, 22.157], [1.263, 8.522, 21.671], [1.491, 3.318, 19.395], [0.486, 6.367, 16.688], [10.016, 8.569, 23.634], [3.011, 8.571, 23.627], [8.261, 2.026, 23.249], [3.009, 3.323, 23.619], [1.222, 6.072, 18.972], [4.948, 5.832, 16.137], [10.01, 3.322, 23.624], [4.76, 0.552, 21.86], [10.015, 9.55, 20.08], [8.699, 7.083, 17.669], [6.591, 9.826, 20.045], [6.16, 7.288, 16.222], [4.857, 8.615, 19.479], [2.093, 8.058, 16.562], [4.763, 5.805, 21.856], [7.946, 3.534, 11.78], [6.509, 3.322, 23.615], [3.155, 7.86, 18.508], [3.009, 9.939, 22.153], [6.812, 0.696, 18.104], [3.016, 6.128, 23.672], [4.913, 10.266, 18.169], [8.263, 0.549, 21.865], [8.96, 2.939, 14.551], [6.337, 7.375, 19.33], [6.199, 4.582, 15.196], [3.011, 0.882, 23.675], [6.607, 4.599, 20.084], [1.259, 0.55, 21.866], [4.758, 3.279, 21.661], [6.511, 9.94, 22.153], [8.898, 5.676, 15.123], [6.513, 6.129, 23.672], [1.116, 1.348, 18.942], [8.267, 3.273, 21.663], [8.264, 5.802, 21.86], [10.025, 0.176, 18.284], [4.818, 3.771, 19.371], [4.76, 2.028, 23.245], [4.764, 7.275, 23.251], [10.012, 6.127, 23.677], [10.013, 4.688, 22.149], [9.761, 7.016, 19.77], [1.263, 7.274, 23.255], [2.99, 4.443, 20.076], [6.514, 8.571, 23.624], [2.916, 9.787, 20.035], [4.762, 8.527, 21.668], [6.509, 0.882, 23.673], [1.25, 8.02, 19.667], [10.1, 3.642, 13.162], [1.121, 0.053, 15.204], [6.287, 2.358, 19.076], [0.946, 4.595, 14.379], [1.742, 1.975, 15.125], [4.868, 4.979, 17.904], [2.584, 10.077, 16.521], [9.546, 0.218, 13.643], [0.203, 6.456, 14.629], [8.728, 4.425, 17.762], [8.682, 1.556, 18.972], [8.737, 1.133, 15.203], [3.869, 6.82, 12.154], [10.082, 4.241, 19.834], [3.419, 2.338, 18.659], [10.223, 8.828, 13.405], [1.8, 3.63, 15.667], [7.953, 7.332, 15.688], [0.174, 2.228, 12.073], [10.014, 5.899, 18.181]]}, "structure_after_r2SCAN": {"cell_angstrom": [10.5, 10.5, 29.0], "elements": "O O O Si O O Si O O Si Si Si O O Si Si O Si O Si O Si Si Si O O Si O Si O O O Si Si O O Si O O Si O O Si O O O O O O O O O O Si O Si Si O O Si O O O O O O O O Si O O O O O O O Hf Hf Hf Hf Hf Hf O Hf O Hf O O O O Hf O Hf O O O Hf O O Hf O O O O O O Hf Hf O O O O Hf Hf O O O O O O O O O O Hf O O O O O Hf Hf Hf Hf O Hf O Hf O O O O O Hf Mg Mg O O O O O O Mg O O Mg O O O Mg W Mg O W", "tags": "10010000100000111011110111110010001010000100001011110011000110000111010121122221211111121222112222112211111121212121211121222121221122221212122111111111111111111111", "positions_angstrom": [[1.349, 10.397, 12.804], [1.394, 6.51, 7.578], [8.62, 4.161, 5.321], [0.514, 6.338, 11.14], [8.257, 10.079, 8.861], [5.277, 7.773, 5.793], [3.845, 8.242, 6.361], [9.301, 0.424, 6.759], [5.019, 8.353, 10.308], [4.896, 7.31, 9.071], [1.675, 0.043, 8.946], [8.517, 4.153, 8.449], [9.757, 8.275, 7.492], [2.667, 0.768, 7.909], [8.443, 10.047, 10.48], [7.024, 2.288, 11.173], [5.72, 2.307, 12.123], [6.628, 7.547, 6.647], [4.344, 5.92, 9.729], [2.726, 0.152, 11.955], [4.067, 2.197, 10.066], [7.51, 7.787, 12.456], [4.367, 3.67, 6.364], [4.641, 8.224, 11.895], [10.001, 10.173, 10.957], [9.953, 5.09, 11.553], [8.336, 5.016, 11.276], [10.344, 0.533, 16.128], [2.022, 5.938, 6.196], [6.277, 7.185, 8.214], [7.936, 8.662, 11.137], [3.202, 4.806, 6.229], [3.911, 0.792, 6.899], [8.727, 9.536, 7.41], [6.543, 2.628, 9.654], [3.847, 7.892, 7.965], [10.428, 0.672, 12.211], [3.892, 2.138, 5.941], [4.679, 3.568, 7.953], [0.535, 7.675, 8.299], [0.061, 2.708, 6.49], [3.644, 3.969, 15.364], [7.195, 4.681, 5.991], [7.486, 8.92, 6.579], [1.434, 8.998, 8.543], [0.747, 5.16, 5.479], [8.441, 8.057, 13.725], [3.81, 9.864, 6.118], [0.064, 7.085, 9.762], [7.691, 0.83, 11.146], [5.974, 8.163, 12.783], [3.236, 1.617, 12.408], [7.202, 4.192, 7.529], [10.064, 4.243, 6.14], [7.544, 6.21, 11.975], [3.499, 5.616, 11.102], [5.148, 2.332, 8.882], [7.341, 6.294, 5.93], [0.371, 0.977, 8.745], [4.213, 2.624, 11.624], [2.311, 0.062, 10.414], [2.702, 7.331, 5.606], [9.688, 4.899, 7.592], [8.979, 2.593, 8.566], [5.714, 4.137, 5.513], [1.912, 5.588, 10.826], [3.9, 4.2, 11.771], [8.163, 5.071, 9.697], [9.943, 1.676, 7.614], [0.914, 8.444, 14.857], [5.21, 1.019, 7.895], [3.787, 9.514, 12.339], [10.249, 0.886, 23.391], [0.465, 7.217, 12.459], [8.403, 9.628, 17.674], [1.5, 3.279, 21.375], [3.252, 4.696, 21.856], [1.5, 2.034, 22.963], [8.506, 7.278, 22.966], [8.34, 3.345, 19.262], [6.752, 4.697, 21.856], [8.096, 4.007, 15.533], [3.368, 6.73, 15.374], [8.31, 8.27, 19.217], [0.955, 8.918, 17.738], [3.188, 0.4, 18.035], [1.32, 3.762, 17.139], [8.511, 8.528, 21.383], [7.471, 1.698, 16.24], [1.501, 5.807, 21.576], [10.252, 9.942, 21.869], [1.503, 8.528, 21.383], [1.738, 3.282, 19.129], [0.654, 6.311, 16.437], [10.256, 8.575, 23.345], [3.251, 8.576, 23.339], [8.501, 2.031, 22.961], [3.249, 3.329, 23.331], [1.444, 6.063, 18.701], [5.088, 5.75, 15.832], [10.25, 3.327, 23.336], [5.0, 0.558, 21.572], [10.242, 9.536, 19.802], [8.88, 7.021, 17.469], [6.82, 9.825, 19.754], [6.241, 7.243, 15.988], [5.078, 8.602, 19.191], [2.279, 8.01, 16.309], [5.003, 5.811, 21.568], [7.977, 3.496, 11.726], [6.749, 3.328, 23.327], [3.355, 7.842, 18.253], [3.249, 9.945, 21.865], [7.026, 0.669, 17.86], [3.256, 6.134, 23.384], [5.138, 10.247, 17.877], [8.503, 0.554, 21.577], [9.165, 2.899, 14.361], [6.561, 7.363, 19.106], [6.368, 4.536, 14.883], [3.251, 0.888, 23.387], [6.838, 4.586, 19.795], [1.499, 0.556, 21.578], [4.998, 3.284, 21.372], [6.751, 9.945, 21.864], [9.026, 5.627, 14.922], [6.753, 6.134, 23.383], [1.342, 1.318, 18.656], [8.507, 3.279, 21.375], [8.504, 5.807, 21.572], [10.241, 0.156, 18.023], [5.049, 3.751, 19.102], [5.0, 2.034, 22.957], [5.004, 7.28, 22.962], [10.252, 6.132, 23.388], [10.253, 4.694, 21.86], [10.002, 6.99, 19.527], [1.503, 7.279, 22.967], [3.227, 4.433, 19.791], [6.754, 8.576, 23.336], [3.174, 9.814, 19.748], [5.002, 8.533, 21.38], [6.749, 0.888, 23.385], [1.451, 8.011, 19.396], [10.27, 3.582, 12.965], [1.321, 0.013, 15.01], [6.505, 2.327, 18.839], [1.119, 4.572, 14.106], [1.849, 1.95, 14.911], [5.097, 4.914, 17.601], [2.81, 10.022, 16.248], [9.511, 0.168, 13.429], [0.323, 6.402, 14.438], [8.918, 4.375, 17.507], [8.889, 1.513, 18.72], [8.884, 1.104, 15.018], [3.814, 6.846, 12.107], [10.315, 4.237, 19.545], [3.634, 2.326, 18.387], [10.235, 8.798, 13.322], [1.956, 3.612, 15.413], [8.068, 7.254, 15.573], [0.22, 2.149, 11.833], [10.228, 5.844, 17.949]]}, "run_times": ["melt and quench of 2 cells with the learned potential PET-MAD, 64 runs (164 atoms): 1,999 to 5,488 s each on 4 vCPUs (AMD EPYC, Intel Xeon).", "r²SCAN relaxation, 128 runs (164 atoms): 104 to 896 s each on 16 vCPUs (AMD EPYC, Intel Xeon).", "HSE06 single point, 4 runs (164 atoms): 408 to 715 s each on 16 vCPUs (AMD EPYC, Intel Xeon)."]}